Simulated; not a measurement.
{"formula": "Ge2SiAs3", "space_group": "C2/m", "property": "spin–orbit splittings at the band edges", "method": {"name": "r²SCAN with spin–orbit coupling", "program": "dft", "known_error": "In our tests on 11 semiconductors with no atom heavier than tellurium, r²SCAN's split-off energies were typically 5% under the measured ones (in Carrier and Wei, arXiv:cond-mat/0403409), while its gaps are usually too narrow, and its spin splittings have had only one test against measurement (Sakano et al., arXiv:1205.3005)."}, "notes": ["The bands, and so the gap, were made self-consistent with spin–orbit coupling, with no atom moved.", "The crystal has an inversion, which with time reversal keeps every level twofold, so no band's spins are split.", "Coordinates of k are in the reciprocal axes of the conventional cell."], "caution": "The crystal's structure or ground state is in some doubt; see the notes after the results.", "values": {"r²SCAN_gap_without_the_coupling_eV": 0.8, "r²SCAN_gap_with_the_coupling_eV": 0.8, "valence_top_at": "zone-boundary point k = (1, 0, −0.5)", "conduction_bottom_at": "near k = (0.96, 0.46, −0.49)", "valence_spin_splitting_meV": 0, "valence_spin_splitting_coefficient_α_eV_Å": 0, "conduction_spin_splitting_meV": 0, "conduction_spin_splitting_coefficient_α_eV_Å": 0}, "structure": {"cell": {"a": 16.115, "b": 3.741, "c": 9.607, "beta": 104.11}, "sites": [["Ge", "4i", 0.0685, 0, 0.0895], ["Ge", "4i", 0.2598, 0, 0.7049], ["Si", "4i", 0.371, 0, 0.5799], ["As", "4i", 0.0385, 0, 0.3313], ["As", "4i", 0.3406, 0, 0.3256], ["As", "4i", 0.3428, 0, 0.9547]], "relaxed_in": "r²SCAN+rVV10", "starting_structure": "a calculated one, made by putting other elements into a structure from the Materials Project or the Crystallography Open Database and relaxing it with the learned potential PET-OMat"}, "ground_state": {"method": "r²SCAN+rVV10", "program": "dft", "energy_above_hull_meV_per_atom": 4, "magnetic_order": "none"}, "notes_on_the_results": {"notes": ["Without the coupling, neither edge is a threefold level that lies clear of the other bands, so no split-off energy is given.", "The remaining notes are on the crystal's structure and ground state.", "At its size, the gap in r²SCAN+rVV10 is typically 20 to 40% too narrow, by our tests, and can be under half the real one."]}, "run_times": {"this_property": ["r²SCAN single point, 2 runs (12 atoms): 9 s (36 k-points) and 20 s (144 k-points) on 4 vCPUs (AMD EPYC).", "r²SCAN single point with band energies (12 atoms, 96 k-points, bands at 140 k-points): 13 s on 16 vCPUs (AMD EPYC).", "r²SCAN single point with band energies, 2 runs (12 atoms, 96 k-points): 17 s (bands at 14 k-points) and 18 s (bands at 15 k-points) on 4 vCPUs (AMD EPYC).", "r²SCAN+SOC single point with band energies (12 atoms, 60 k-points, with a search for the band edges over many further k-points): 14 s on 16 vCPUs (AMD EPYC).", "Together these used 11 vCPU-minutes."]}}